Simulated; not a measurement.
{"formula": "Sr2Pd4AgSb3", "space_group": "P-4m2", "property": "relaxed structure and formation energy", "method": {"name": "r²SCAN", "program": "dft", "known_error": "On compounds other than oxides and halides in our tests, it missed measured formation enthalpies by 0.06 eV per atom and volumes by 1.6% on average. Its competing phases and elements may have used any of our builds. Put on one zero, their energies agreed within 0.13 meV per atom in nine of ten, but about one magnetic run in fifty ended in another state."}, "notes": ["A learned potential took the relaxation's first steps, and DFT finished it. No distortion of lower symmetry was looked for, except any that an order of spins or orbitals brings, so the crystal may be unstable against one.", "The values with spin–orbit coupling rest on a further run, with no atom moved. All the others leave it out.", "The hull is built from a list of measured and predicted phases of these elements, in the same method. Most of those were relaxed by a learned potential and then loosely by DFT, which in a few left the potential's cell as it was.", "In our tests the cohesive energies of 22 transition metals missed by 0.4 eV per atom on average, and a compound carries its elements' errors in proportion.", "The states at the Fermi level are averaged over about 0.1 eV.", "A label such as Pd1 counts that element's sites, in the structure's order.", "The formation energy is relative to fcc Sr (ferromagnetic in r²SCAN, unlike the real metal; the moments lower that metal by about 8 meV per Sr atom), fcc Pd (ferromagnetic in r²SCAN, unlike the real metal; the moments lower that metal by about 10 meV per Pd atom), fcc Ag and rhombohedral Sb.", "Our list of phases has no other structure of this formula, so none was compared."], "structure": {"cell": {"a": 4.633, "c": 10.624}, "sites": [["Sr", "2g", 0, 0.5, 0.25], ["Pd", "1a", 0, 0, 0], ["Pd", "1b", 0.5, 0.5, 0], ["Pd", "2g", 0, 0.5, 0.6278], ["Ag", "1c", 0.5, 0.5, 0.5], ["Sb", "1d", 0, 0, 0.5], ["Sb", "2g", 0, 0.5, 0.8723]], "relaxed_in": "r²SCAN", "before_relaxation": {"source": "a calculated one from the Alexandria database", "space_group": "P-4m2", "cell": {"a": 4.649, "c": 10.775}, "sites": [["Sr", "2g", 0, 0.5, 0.2504], ["Pd", "1a", 0, 0, 0], ["Pd", "1b", 0.5, 0.5, 0], ["Pd", "2g", 0, 0.5, 0.6308], ["Ag", "1c", 0.5, 0.5, 0.5], ["Sb", "1d", 0, 0, 0.5], ["Sb", "2g", 0, 0.5, 0.8726]]}}, "values": {"formation_energy_eV_per_atom": -0.769, "energy_above_hull_meV_per_atom": 0, "cohesive_energy_eV_per_atom": 3.82, "band_gap_eV": 0.0, "states_at_fermi_level_per_eV_per_atom": 0.44, "unenhanced_sommerfeld_coefficient_mJ_per_K2_per_mol_of_atoms": 1.04, "density_g_per_cm3": 7.82, "volume_Å3_per_atom": 22.8, "magnetic_order": "none", "formation_energy_with_spin_orbit_eV_per_atom": -0.764, "band_gap_with_spin_orbit_eV": 0.0, "states_at_fermi_level_with_spin_orbit_per_eV_per_atom": 0.45, "dimensions_of_bonding": 3, "is_polar": false, "nearest_neighbours_Å": {"Pd–Sb": 2.6, "Pd–Ag": 2.69, "Sr–Pd": 3.52}, "neighbours": {"Sr": "8 Pd at 3.52 Å, 2 Ag at 3.52 Å and 6 Sb at 3.52 Å [1 more Sb at 4.01 Å]", "Pd1 and Pd2": "4 Sb at 2.68 Å, 4 Pd at 3.28 Å and 4 Sr at 3.52 Å", "Pd3": "3 Sb (1 at 2.60 and 2 at 2.69 Å), 2 Ag at 2.69 Å and 4 Sr at 3.52 Å", "Ag": "4 Pd at 2.69 Å, 4 Sb at 3.28 Å and 4 Sr at 3.52 Å [distorted cuboctahedron]", "Sb1": "4 Pd at 2.69 Å, 4 Ag at 3.28 Å and 4 Sr at 3.52 Å [distorted cuboctahedron]", "Sb2": "5 Pd (1 at 2.60 and 4 at 2.68 Å) and 4 Sr at 3.52 Å [1 more Sr at 4.01 Å]"}, "lowest_mixture_of_other_formulas": [{"formula": "SrPd3Sb2", "space_group": "C2/m", "share_of_atoms": 0.6, "formation_energy_eV_per_atom": -0.769, "structure_is_from": "Alexandria"}, {"formula": "SrPdSb", "space_group": "P-6m2", "share_of_atoms": 0.3, "formation_energy_eV_per_atom": -1.013, "structure_is_by_analogy": true}, {"formula": "Ag", "share_of_atoms": 0.1}], "energy_above_that_mixture_meV_per_atom": -4}, "notes_on_the_results": {"notes": ["The relaxed crystal is itself among the listed phases, one from Alexandria.", "No lower state came from starting with parallel or opposed spins."]}, "run_times": {"relaxation_and_ground_state": ["The learned potential PET-MAD, first guess at the structure, which DFT may not use (10 atoms): 11 s on 4 vCPUs (AMD EPYC).", "r²SCAN single point, 7 runs (10 atoms): from 14 s (144 k-points, light settings) to 29 s (384 k-points) on 4 vCPUs (AMD EPYC), summing to 2.5 min.", "r²SCAN single point, 3 runs (20 atoms, 72 k-points, spin-polarised, light settings): 18 to 30 s each on 16 vCPUs (AMD EPYC), summing to 76 s.", "r²SCAN relaxation (10 atoms, 192 k-points, 5 steps): 12 s on 16 vCPUs (AMD EPYC).", "r²SCAN single point with band energies (10 atoms, 196 k-points, bands at 121 k-points): 18 s on 16 vCPUs (AMD EPYC).", "r²SCAN single point with density of states (10 atoms, 147 k-points, 1,176-point k-mesh for the density of states): 19 s on 16 vCPUs (AMD EPYC).", "r²SCAN+SOC single point with density of states (10 atoms, 147 k-points, 1,176-point k-mesh for the density of states): 62 s on 16 vCPUs (AMD EPYC).", "Together these used 61 vCPU-minutes."]}}